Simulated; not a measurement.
{"property": "capture of carriers at a defect's level", "host": "Hf₀.₅Zr₀.₅O₂ in hafnia's polar orthorhombic form, with Hf and Zr in alternate (001) planes", "formula": "HfZrO4", "space_group": "Pc", "defect": "Al on a site of Hf next to Mg on a site of Hf", "symbol": "Al_Hf–Mg_Hf", "level": "(-1/-2)", "series": ["Capture at the levels of Al_Hf–Mg_Hf in Hf₀.₅Zr₀.₅O₂ in hafnia's polar orthorhombic form, with Hf and Zr in alternate (001) planes", "Capture at the (-1/-2) level of Al_Hf in Hf₀.₅Zr₀.₅O₂ in hafnia's polar orthorhombic form, with Hf and Zr in alternate (001) planes, alone and with a neighbouring defect", "Capture at the (-1/-2) level of Mg_Hf in Hf₀.₅Zr₀.₅O₂ in hafnia's polar orthorhombic form, with Hf and Zr in alternate (001) planes, alone and with a neighbouring defect"], "method": "Every value is calculated by DFT, and not measured, in our plane-wave PAW DFT code. Each is under its method's name: the screened hybrid HSE06; DD-r²SCAN, which is r²SCAN with a share of 1/ε∞ = 0.205 of unscreened exact exchange; the middle-range hybrid HISS; or plain r²SCAN, whose gap is too narrow. The cell has 144 sites, on r²SCAN's lattice, with one mean-value k-point and smooth cutoffs centred on 510 eV (HSE06 and HISS) and 540 eV (DD-r²SCAN and r²SCAN). Each charge's start came from a search of many sites, shapes and spins in r²SCAN and HSE06, on an earlier build. HSE06 relaxed those starts. To find two states that a downhill path joins, one charge's structure is then given the other charge and relaxed. Each method relaxed both states at those spins, and followed each along the line through the minima, with closed shells kept unpolarised. Lower electronic states were searched for at both minima's structures, and not at the other points. The points take a looser SCF tolerance than the default, which moved a test's energy by under 0.2 meV. Where the carrier leaves its orbital on the defect, the difference of the two curves is extended as a straight line. Levels have Kumagai and Oba's correction (Phys. Rev. B 89, 195205), and count from that method's own band edges. The ions beyond the cell are added, as a second vibration that a point charge displaces, to the relaxation energies, Huang–Rhys factors, light, barriers and cross-sections. Cross-sections follow Alkauskas, Yan and Van de Walle (Phys. Rev. B 90, 075202), on each method's anharmonic curves. All take HSE06's electron–phonon coupling with the bands within 26 meV of the edge, uncorrected for the cell's charge, and a point charge's Sommerfeld factor at HSE06's harmonic mean mass. That analysis is by our own code. There is no spin–orbit coupling, dispersion term, vibrational entropy or narrowing of the gap by vibrations.", "lab_check": {"result": "This kind missed most of the marks that were set before it was compared with measurements. Only its levels passed. The figures are HSE06's, mostly for Si, Ge and GaN, and no gate oxide or silicon nitride was checked.", "levels": "Passed in HSE06 and DD-r²SCAN, and missed in the other two. 55 of 57 were found, and missed by 0.13 eV on average (10% of the gap), and by up to 0.67. DD-r²SCAN's missed by 0.13, HISS's by 0.18 and r²SCAN's by 0.28. Differences within a host missed by 0.14 eV, which is 90% of their mean size, though those over 0.2 eV had the right sign in 93% of pairs. The only three in oxides (Ga₂O₃ and ZnO) were all about 0.4 eV too shallow (34 to 71% of their depth). HSE06's gaps of GaN and AlN are 8% too narrow, and the other hybrids' 5 to 16% too wide. Oxides' gaps may be further off.", "relaxation_energies": "Missed. 20 were too large by 0.17 eV on average (53% of the measured mean), as an offset and not a factor, and the other hybrids' were larger still. In GaN about 0.07 eV of that comes from how the measured ones are defined. Changes within a host were good to 28%, and those over 0.1 eV had the right sign in 96% of pairs. Ten phonon energies were 37% too low, largely as they leave out the ions beyond the cell.", "light": "Missed. All 16 energies were too low, by 0.45 eV on average (17%; DD-r²SCAN's missed by 12% and HISS's by 11%) and by up to 1.3 in ZnO, though changes over 0.2 eV within a host all had the right sign. Ten widths in GaN were within 11% on average, but their order was unreliable.", "cross_sections": "Missed badly. 30 of 44 got a value. The 16 that release under three times their relaxation energy were off by a median factor of 10, and by up to 10⁵. The other 14 were off by a median factor of about 6,000, and by up to 10¹⁰ or more, nearly all too low, as were all 7 at attractive centres.", "barriers": "Missed. The cross-sections' own had a value for only 11, which missed by 0.02 eV on average, or as much as their size. Of the 16 classical barriers on the curves, 8 were under 0.1 eV, and the rest were 0.12 to 2.3 eV. So a high barrier or a small cross-section here doesn't show that the real capture is slow."}, "known_error": "A random sample, of 69 levels of 25 defects, was repeated in HSE06 in a cell about twice as large, at one k-point. In gaps over 2 eV the levels moved by 0.3% of the gap on average, the relaxation energies by 1.5% of their mean and the barriers by 5% of theirs. In narrower gaps those were 1.3%, 7% and 27%, the last mostly in a few cases. Cross-sections typically moved under twofold, but at worst by over 10⁵ (in Ge). By the later, fuller set of those repeats, about one in nine distances between the minima, and one in seven Huang–Rhys factors, moved by 10% or more. Searching 26 crossings in all coordinates changed their barriers by about 20% of their mean, and lowered 5 by over 0.1 eV. In a small cell, VASP's HSE06 repeated 172 sums of the two relaxation energies to 0.3% of their mean in the wider gaps, and to 0.5% in the narrower. In one more it ended in another electronic state, and was 55% higher. A barrier that rests on an extended curve is rough. Searching 61 defects again, with three times the random moves, found a lower state at 7 of their 183 stable charges (4%).", "definitions": "Q is the mass-weighted distance along the straight line from the higher charge's minimum (x = 0) to the lower's (x = 1). A charge's relaxation energy is its energy at the other's structure above its own minimum. Its phonon energy is from the cell's curvature along Q about that minimum, and its Huang–Rhys factor counts the phonons in its relaxation. A barrier on the curves is the least classical energy at which the two states meet, with the carrier at its band's edge. Tunnelling or a crossing off the line can make a real activation energy far lower, and a repulsive centre's field adds to it. Marcus's is (released − λ)²/4λ, for the mean relaxation energy λ, where the two are within twofold. A capture is inverted if it releases more than the final charge's relaxation energy. Light's energies are vertical ones, between the level and that band's edge. They're given where they lie in the gap and both charges keep the carrier on the defect, and don't show that it glows. A width is at half height, for a Gaussian. It takes one vibration along the line for all those in the cell, and so is narrower than they would give wherever soft and stiff ones both take part. A cross-section is for direct capture by many phonons alone, into one final structure, and is the coefficient over √(3kT/m), with the density-of-states mass. It leaves out capture through excited or hydrogen-like states, other vibrations, Auger capture and light, so a real one can be far larger. The carrier is taken to be in its band, though many oxides trap holes by themselves. A host's atom between the sites, with an empty site beside it, has sometimes just swung aside by about 1 Å, with its bonds whole. A small v is a vacancy.", "notes_with_values_in_HSE06_unless_they_name_another_method": ["In this host HSE06 traps a hole with no defect, about 0.35 eV from its band's edge. So a defect binds one only by as much as its level is deeper than that.", "Some of these results are doubtful; see the notes after them."], "band_gap_eV": {"HSE06": 5.62, "DD-r²SCAN": 6.33, "HISS": 6.49, "r²SCAN": 4.47}, "level_above_valence_band_eV": {"HSE06": 2.06, "DD-r²SCAN": 2.2, "HISS": 2.61, "r²SCAN": 1.03}, "distance_between_the_minima_u½Å": {"HSE06": 4.04, "DD-r²SCAN": 4.2, "HISS": 4.37, "r²SCAN": 4.01}, "longest_move_of_an_atom_Å": {"HSE06": 0.66, "DD-r²SCAN": 0.68, "HISS": 0.72, "r²SCAN": 0.65}, "part_of_each_relaxation_energy_from_ions_beyond_the_cell_eV": 0.29, "states": [{"charge": -1, "net_spin_μB": 0, "structure_in_HSE06": "One O lies between the sites, with 1 O at 1.46 Å, 1 Al at 1.87 Å and 1 Zr at 2.37 Å. One Al lies 0.47 Å from a 7-fold site of Hf, with 6 O at 1.82 to 2.25 Å. One Mg lies on a 7-fold site of Hf, with 6 O at 2.01 to 2.34 Å. A 3-fold site of O is empty, 1.06 Å from the O, 2.44 Å from the Al and 2.32 Å from the Mg.", "relaxation_is_a_rough_one_from_an_extended_curve_in": "r²SCAN", "relaxation_energy_eV": {"HSE06": 2.76, "DD-r²SCAN": 2.86, "HISS": 3.59, "r²SCAN": 1.75}, "phonon_energy_meV": {"HSE06": 70, "DD-r²SCAN": 70, "HISS": 76, "r²SCAN": 63}, "Huang_Rhys_factor": {"HSE06": 39.0, "DD-r²SCAN": 41.0, "HISS": 47.0, "r²SCAN": 27.0}}, {"charge": -2, "net_spin_μB": 1, "structure_in_HSE06": "One Al lies 0.35 Å from a 7-fold site of Hf, with 6 O at 1.88 to 2.02 Å. One Mg lies on a 7-fold site of Hf, with 6 O at 2.04 to 2.46 Å. Those two atoms are 4.03 Å apart.", "relaxation_is_a_rough_one_from_an_extended_curve_in": "HSE06, DD-r²SCAN, HISS and r²SCAN", "relaxation_energy_eV": {"HSE06": 4.17, "DD-r²SCAN": 4.33, "HISS": 4.72, "r²SCAN": 3.81}, "phonon_energy_meV": {"HSE06": 32, "DD-r²SCAN": 32, "HISS": 32, "r²SCAN": 31}, "Huang_Rhys_factor": {"HSE06": 120.0, "DD-r²SCAN": 130.0, "HISS": 140.0, "r²SCAN": 120.0}}], "electron_capture": {"reaction": "Al_Hf–Mg_Hf(-1) + e⁻ → Al_Hf–Mg_Hf(-2)", "centre": "repulsive", "energy_released_eV": {"HSE06": 3.56, "DD-r²SCAN": 4.13, "HISS": 3.89, "r²SCAN": 3.44}, "barrier_rests_on_an_extended_curve_in": "HSE06, DD-r²SCAN, HISS and r²SCAN", "barrier_on_the_curves_eV": {"HSE06": 0.03, "DD-r²SCAN": 0.0, "HISS": 0.05, "r²SCAN": 0.01}, "Marcus's_barrier_eV": {"HSE06": 0.0, "DD-r²SCAN": 0.02, "HISS": 0.0}, "no_cross_section": "No usable electron–phonon coupling was obtained."}, "hole_capture": {"reaction": "Al_Hf–Mg_Hf(-2) + h⁺ → Al_Hf–Mg_Hf(-1)", "centre": "attractive", "energy_released_eV": {"HSE06": 2.06, "DD-r²SCAN": 2.2, "HISS": 2.61, "r²SCAN": 1.03}, "Marcus's_barrier_eV": {"HSE06": 0.14, "DD-r²SCAN": 0.14, "HISS": 0.14}, "no_cross_section": "No usable electron–phonon coupling was obtained."}, "agreement_between_methods": {"the_level_lies": {"in the gap's lower half": "HSE06, DD-r²SCAN, HISS and r²SCAN"}, "the_lower_barrier_on_the_curves_is": {"the electron's": "HSE06, DD-r²SCAN, HISS and r²SCAN"}, "the_electron's_capture_is": {"not inverted": "HSE06, DD-r²SCAN, HISS and r²SCAN"}, "the_hole's_capture_is": {"not inverted": "HSE06, DD-r²SCAN, HISS and r²SCAN"}, "range_of_λ_among_the_hybrids_as_percent_of_its_mean": 18}, "atoms_in_HSE06": {"orbital_that_takes_the_carrier": "By Löwdin's projections at x = 0.5 and one k-point, which can make like atoms differ, it has 49% on O1 (mostly p) and 37% on O2 (mostly p), and 2% on the half of the atoms that is furthest from the defect.", "bonds_and_near_distances_that_change_most_Å_from_-1_to_-2": ["O2–O1 1.463 → 2.269", "O2–Al1 2.252 → 2.003", "O2–Zr1 2.986 → 3.201", "O12–Mg1 2.339 → 2.458", "O3–Al1 1.821 → 1.939", "O2–Hf1 2.165 → 2.056"], "columns": "atom | place at x = 0, in Å from the defect's middle | move to x = 1, in Å | moments at x = 0 and 1, in μB | Bader charges likewise", "nearest_atoms": ["Al1 | 1.04 -1.59 0.60 | 0.06 0.18 -0.10 | 0.00 0.01 | 2.58 2.59", "Mg1 | -1.94 1.36 0.38 | 0.09 -0.03 0.02 | 0.00 0.01 | 1.77 1.77", "O1 | 0.93 -0.10 -0.51 | -0.66 0.03 0.00 | 0.00 0.71 | -0.80 -1.01", "O2 | 2.39 -0.19 -0.53 | 0.14 -0.14 0.13 | 0.00 0.20 | -0.81 -1.33", "O3 | -0.39 -2.38 1.40 | 0.03 0.03 -0.05 | 0.00 0.00 | -1.50 -1.47", "O4 | 2.17 -2.72 1.56 | 0.01 0.06 -0.04 | 0.00 0.00 | -1.48 -1.46", "O5 | 1.41 -0.42 2.06 | -0.01 0.05 0.01 | 0.00 0.00 | -1.46 -1.46", "O6 | 1.84 -2.63 -0.90 | -0.03 -0.02 -0.03 | 0.00 0.00 | -1.47 -1.46", "O7 | -3.23 2.36 1.54 | 0.02 -0.01 -0.02 | 0.00 0.00 | -1.42 -1.42", "O8 | -2.62 -0.34 -0.49 | 0.00 0.00 0.01 | 0.00 0.03 | -1.43 -1.42", "O9 | -1.20 0.31 2.07 | -0.03 0.03 0.08 | 0.00 0.00 | -1.38 -1.38", "O10 | -0.68 2.48 -0.99 | -0.03 0.09 0.00 | 0.00 0.00 | -1.44 -1.44", "Zr1 | 0.60 1.36 -2.35 | -0.06 -0.04 0.06 | 0.00 0.00 | 2.73 2.74", "O11 | -0.52 2.73 1.57 | 0.01 -0.01 0.00 | 0.00 0.00 | -1.39 -1.40", "O12 | -3.45 2.42 -1.05 | -0.01 0.01 -0.03 | 0.00 0.00 | -1.38 -1.37", "Hf1 | 3.52 1.47 0.27 | -0.04 -0.11 -0.02 | 0.00 0.01 | 2.77 2.77", "Zr2 | 3.14 -1.39 -2.33 | -0.03 0.04 0.08 | 0.00 0.00 | 2.73 2.74"]}, "curves_in_HSE06": {"columns": "x | Q in u½Å | the cell's energy in eV above its own minimum, of Al_Hf–Mg_Hf(-1) | of Al_Hf–Mg_Hf(-2). Brackets mark a point that the curve leaves out, as one charge's electrons are changing their state there or before it, and a dash one that wasn't obtained.", "points": ["-0.41 | -1.64 | 2.662 | –", "-0.32 | -1.30 | 1.451 | –", "-0.23 | -0.92 | 0.636 | –", "-0.15 | -0.60 | 0.238 | (3.942)", "0.00 | 0.00 | 0.000 | (3.630)", "0.17 | 0.67 | 0.197 | 2.495", "0.33 | 1.35 | 0.642 | 1.418", "0.50 | 2.02 | 1.180 | 0.701", "0.67 | 2.69 | 1.708 | 0.276", "0.83 | 3.36 | 2.147 | 0.062", "1.00 | 4.04 | 2.474 | 0.000", "1.25 | 5.03 | (2.804) | 0.103", "1.61 | 6.48 | (3.292) | 0.594", "1.92 | 7.76 | – | 1.433", "2.22 | 8.96 | – | 2.627"]}, "host_crystal": {"primitive_cell_Å": ["0.0000 5.0511 0.0000", "-0.0077 0.0000 5.0781", "5.2654 0.0000 -0.0080"], "supercell_matrix": [[-2, 1, -1], [1, -2, -1], [-1, -2, 1]], "nearest_image_Å": 12.5, "means_over_directions_in_r²SCAN": {"optical_permittivity": 4.88, "static_permittivity": 23.6, "mean_longitudinal_optical_phonon_meV": 83}, "masses_of_one_band_and_valley_in_HSE06": {"electron": {"density_of_states": 1.8, "harmonic_mean": 1.8}, "hole": {"density_of_states": 2.5, "harmonic_mean": 1.7}}}, "notes_on_the_results": {"notes_with_values_in_HSE06_unless_they_name_another_method": ["At the other charge's structure Al_Hf–Mg_Hf(-1) has a lower electronic state than the one whose values are given: by 0.58 eV in HSE06 (net spin 2 μB), 0.81 eV in DD-r²SCAN (net spin 2 μB) and 1.08 eV in HISS (net spin 2 μB).", "Al_Hf–Mg_Hf(-2) is never the lowest charge (a negative U), by at least 0.24 eV: -1 and -3 are equal at 1.82 eV from the valence band's edge.", "In HSE06, DD-r²SCAN, HISS and r²SCAN an atom moves by over 0.6 Å, so one straight vibration describes the change only roughly."]}, "run_times": ["HSE06 relaxation and search for lower electronic states in our DFT code, 3 runs (144 atoms): 29 to 43 s each on one H100.", "HSE06 in our DFT code: both charges' relaxations, the points of both curves, and the searches for lower electronic states (144 atoms): 271 s on one H100.", "HSE06 relaxation of the perfect supercell, and band edges in the primitive cell, in our DFT code (144 atoms): 24 s on one H200.", "HSE06 electron–phonon couplings with the band edges in our DFT code (144 atoms): 60 s on one H100.", "DD-r²SCAN in our DFT code: both charges' relaxations, the points of both curves, and the searches for lower electronic states (144 atoms): 339 s on one H100.", "DD-r²SCAN relaxation of the perfect supercell, and band edges in the primitive cell, in our DFT code (144 atoms): 24 s on one H200.", "HISS in our DFT code: both charges' relaxations, the points of both curves, and the searches for lower electronic states (144 atoms): 476 s on one H100.", "HISS relaxation of the perfect supercell, and band edges in the primitive cell, in our DFT code (144 atoms): 34 s on one H200.", "r²SCAN in our DFT code: both charges' relaxations, the points of both curves, and the searches for lower electronic states (144 atoms): 1,008 s on 32 vCPUs (Intel Xeon 6975P-C).", "r²SCAN relaxation of the perfect supercell, and band edges in the primitive cell, in our DFT code (144 atoms): 17 s on 32 vCPUs (AMD EPYC)."]}